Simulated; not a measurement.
{"formula": "LaCrO3", "space_group": "Pnma", "property": "shifts of the vibrations at Γ with pressure", "method": {"name": "harmonic modes at Γ, from force constants by displacements in r²SCAN+U, in cells with 2% less and more volume, with the shape and atoms relaxed, in the same magnetic order", "program": "The DFT code, with our own scripts for the modes and their slopes", "known_error": "We haven't tested a magnet's slopes against measurement, but in 14 insulators without moments, half of 62 measured slopes, all under 10 cm⁻¹ per GPa, were met within 0.4."}, "notes": ["A Grüneisen parameter is −d ln ν/d ln V, and a slope is that times the frequency over the bulk modulus, both at zero pressure and 0 K.", "In our tests, two codes' Grüneisen parameters differed by up to 0.15 for lines above 170 cm⁻¹, and mostly by up to 0.4 for those from 90 to 150, and none under 90 was compared. For a line near 90 cm⁻¹ that pressure softens fast, they were −5.9 and −4.4.", "Polar modes are taken at their transverse frequencies.", "The remaining notes are on the crystal's structure and ground state.", "In our tests on oxides, the gap in r²SCAN with a U missed measured ones by 0.5 eV on average, and was about as often too wide as too narrow.", "r²SCAN+U can choose the wrong magnetic order, or give one to a crystal that really has none."], "caution": "Some of these results are doubtful; see the notes after them.", "structure": {"cell": {"a": 5.498, "b": 7.776, "c": 5.518}, "sites": [["La", "4c", 0.0242, 0.25, 0.4949], ["Cr", "4a", 0, 0, 0], ["O", "4c", 0.4902, 0.25, 0.5687], ["O", "8d", 0.222, 0.5366, 0.7223]], "relaxed_in": "r²SCAN+U (U = 1 eV on Cr)", "starting_structure": "a measured one from the Crystallography Open Database"}, "values": {"highest_mode_slope_cm-1_per_GPa": 6.8, "highest_mode_gruneisen_parameter": 1.72, "least_gruneisen_parameter_of_modes_from_50_cm-1": -3.5, "modes": [{"frequency_cm-1": 75, "symmetry": "Ag", "allowed_in": "Raman", "gruneisen_parameter": -1.9, "slope_cm-1_per_GPa": -0.8, "kinetic_energy_and_motion": "La 81%, O 19%"}, {"frequency_cm-1": 86, "symmetry": "Au", "allowed_in": "neither Raman nor infrared", "gruneisen_parameter": 1.2, "slope_cm-1_per_GPa": 0.6, "kinetic_energy_and_motion": "La 95%"}, {"frequency_cm-1": 103, "symmetry": "B2g", "allowed_in": "Raman", "gruneisen_parameter": 1.1, "slope_cm-1_per_GPa": 0.6, "kinetic_energy_and_motion": "La 96%"}, {"frequency_cm-1": 120, "symmetry": "B1g", "allowed_in": "Raman", "gruneisen_parameter": -3.5, "slope_cm-1_per_GPa": -2.3, "kinetic_energy_and_motion": "O 87%"}, {"frequency_cm-1": 127, "symmetry": "B1u", "allowed_in": "infrared", "gruneisen_parameter": 1.3, "slope_cm-1_per_GPa": 0.9, "kinetic_energy_and_motion": "La 92%"}, {"frequency_cm-1": 130, "symmetry": "Ag", "allowed_in": "Raman", "gruneisen_parameter": 1.4, "slope_cm-1_per_GPa": 1.0, "kinetic_energy_and_motion": "La 63%, O 37%"}, {"frequency_cm-1": 132, "symmetry": "B3u", "allowed_in": "infrared", "gruneisen_parameter": 2.0, "slope_cm-1_per_GPa": 1.4, "kinetic_energy_and_motion": "La 81%"}, {"frequency_cm-1": 133, "symmetry": "B2g", "allowed_in": "Raman", "gruneisen_parameter": -0.9, "slope_cm-1_per_GPa": -0.6, "kinetic_energy_and_motion": "La 70%, O 30%"}, {"frequency_cm-1": 140, "symmetry": "B3g", "allowed_in": "Raman", "gruneisen_parameter": 1.8, "slope_cm-1_per_GPa": 1.3, "kinetic_energy_and_motion": "La 99%"}, {"frequency_cm-1": 155, "symmetry": "B2g", "allowed_in": "Raman", "gruneisen_parameter": -0.7, "slope_cm-1_per_GPa": -0.6, "kinetic_energy_and_motion": "O 67%, La 33%"}, {"frequency_cm-1": 161, "symmetry": "B3u", "allowed_in": "infrared", "gruneisen_parameter": 1.4, "slope_cm-1_per_GPa": 1.2, "kinetic_energy_and_motion": "La 48%, O 27%, Cr 24%"}, {"frequency_cm-1": 165, "symmetry": "B2u", "allowed_in": "infrared", "gruneisen_parameter": 1.9, "slope_cm-1_per_GPa": 1.7, "kinetic_energy_and_motion": "La 40%, O 33%, Cr 27%"}, {"frequency_cm-1": 174, "symmetry": "B1u", "allowed_in": "infrared", "gruneisen_parameter": 2.09, "slope_cm-1_per_GPa": 2.0, "kinetic_energy_and_motion": "La 41%, O 30%, Cr 29%"}, {"frequency_cm-1": 177, "symmetry": "Ag", "allowed_in": "Raman", "gruneisen_parameter": 0.36, "slope_cm-1_per_GPa": 0.3, "kinetic_energy_and_motion": "La 54%, O 46%"}, {"frequency_cm-1": 181, "symmetry": "B1g", "allowed_in": "Raman", "gruneisen_parameter": 1.12, "slope_cm-1_per_GPa": 1.1, "kinetic_energy_and_motion": "La 75%, O 25%"}, {"frequency_cm-1": 192, "symmetry": "Au", "allowed_in": "neither Raman nor infrared", "gruneisen_parameter": 1.22, "slope_cm-1_per_GPa": 1.3, "kinetic_energy_and_motion": "Cr 55%, O 42%"}, {"frequency_cm-1": 195, "symmetry": "B2u", "allowed_in": "infrared", "gruneisen_parameter": 0.97, "slope_cm-1_per_GPa": 1.0, "kinetic_energy_and_motion": "Cr 58%, O 40%"}, {"frequency_cm-1": 261, "symmetry": "B1u", "allowed_in": "infrared", "gruneisen_parameter": 0.87, "slope_cm-1_per_GPa": 1.2, "kinetic_energy_and_motion": "O 73%, Cr 25%"}, {"frequency_cm-1": 261, "symmetry": "Ag", "allowed_in": "Raman", "gruneisen_parameter": 0.01, "slope_cm-1_per_GPa": 0.0, "kinetic_energy_and_motion": "O 100%"}, {"frequency_cm-1": 262, "symmetry": "Au", "allowed_in": "neither Raman nor infrared", "gruneisen_parameter": 0.44, "slope_cm-1_per_GPa": 0.6, "kinetic_energy_and_motion": "Cr 85%, O 15%"}, {"frequency_cm-1": 267, "symmetry": "B3u", "allowed_in": "infrared", "gruneisen_parameter": 1.52, "slope_cm-1_per_GPa": 2.2, "kinetic_energy_and_motion": "O 69%, Cr 31%"}, {"frequency_cm-1": 281, "symmetry": "Ag", "allowed_in": "Raman", "gruneisen_parameter": 0.12, "slope_cm-1_per_GPa": 0.2, "kinetic_energy_and_motion": "O 98%"}, {"frequency_cm-1": 295, "symmetry": "B3u", "allowed_in": "infrared", "gruneisen_parameter": 1.01, "slope_cm-1_per_GPa": 1.6, "kinetic_energy_and_motion": "O 58%, Cr 41%"}, {"frequency_cm-1": 300, "symmetry": "Au", "allowed_in": "neither Raman nor infrared", "gruneisen_parameter": 0.92, "slope_cm-1_per_GPa": 1.5, "kinetic_energy_and_motion": "O 92%"}, {"frequency_cm-1": 311, "symmetry": "B3g", "allowed_in": "Raman", "gruneisen_parameter": 0.86, "slope_cm-1_per_GPa": 1.4, "kinetic_energy_and_motion": "O 99%"}, {"frequency_cm-1": 322, "symmetry": "B1u", "allowed_in": "infrared", "gruneisen_parameter": 0.99, "slope_cm-1_per_GPa": 1.7, "kinetic_energy_and_motion": "O 88%"}, {"frequency_cm-1": 324, "symmetry": "B3u", "allowed_in": "infrared", "gruneisen_parameter": 1.66, "slope_cm-1_per_GPa": 2.9, "kinetic_energy_and_motion": "O 50%, Cr 42%"}, {"frequency_cm-1": 345, "symmetry": "B1g", "allowed_in": "Raman", "gruneisen_parameter": 0.89, "slope_cm-1_per_GPa": 1.6, "kinetic_energy_and_motion": "O 89%"}, {"frequency_cm-1": 348, "symmetry": "B2g", "allowed_in": "Raman", "gruneisen_parameter": 1.19, "slope_cm-1_per_GPa": 2.2, "kinetic_energy_and_motion": "O 99%"}, {"frequency_cm-1": 349, "symmetry": "B2u", "allowed_in": "infrared", "gruneisen_parameter": 0.68, "slope_cm-1_per_GPa": 1.3, "kinetic_energy_and_motion": "O 59%, Cr 40%"}, {"frequency_cm-1": 365, "symmetry": "B3u", "allowed_in": "infrared", "gruneisen_parameter": 0.6, "slope_cm-1_per_GPa": 1.2, "kinetic_energy_and_motion": "O 57%, Cr 42%"}, {"frequency_cm-1": 370, "symmetry": "B2u", "allowed_in": "infrared", "gruneisen_parameter": 1.31, "slope_cm-1_per_GPa": 2.6, "kinetic_energy_and_motion": "Cr 86%"}, {"frequency_cm-1": 371, "symmetry": "B1u", "allowed_in": "infrared", "gruneisen_parameter": 1.4, "slope_cm-1_per_GPa": 2.8, "kinetic_energy_and_motion": "Cr 93%"}, {"frequency_cm-1": 372, "symmetry": "Au", "allowed_in": "neither Raman nor infrared", "gruneisen_parameter": 1.2, "slope_cm-1_per_GPa": 2.4, "kinetic_energy_and_motion": "Cr 81%, O 19%"}, {"frequency_cm-1": 381, "symmetry": "Au", "allowed_in": "neither Raman nor infrared", "gruneisen_parameter": 1.17, "slope_cm-1_per_GPa": 2.4, "kinetic_energy_and_motion": "O 54%, Cr 45%"}, {"frequency_cm-1": 391, "symmetry": "B2u", "allowed_in": "infrared", "gruneisen_parameter": 0.92, "slope_cm-1_per_GPa": 1.9, "kinetic_energy_and_motion": "O 57%, Cr 43%"}, {"frequency_cm-1": 391, "symmetry": "B1u", "allowed_in": "infrared", "gruneisen_parameter": 1.2, "slope_cm-1_per_GPa": 2.5, "kinetic_energy_and_motion": "O 63%, Cr 36%"}, {"frequency_cm-1": 399, "symmetry": "B2g", "allowed_in": "Raman", "gruneisen_parameter": 0.45, "slope_cm-1_per_GPa": 1.0, "kinetic_energy_and_motion": "O 99%"}, {"frequency_cm-1": 401, "symmetry": "B1u", "allowed_in": "infrared", "gruneisen_parameter": 0.99, "slope_cm-1_per_GPa": 2.2, "kinetic_energy_and_motion": "O 65%, Cr 35%"}, {"frequency_cm-1": 415, "symmetry": "B3g", "allowed_in": "Raman", "gruneisen_parameter": 0.65, "slope_cm-1_per_GPa": 1.5, "kinetic_energy_and_motion": "O 100%"}, {"frequency_cm-1": 425, "symmetry": "B1u", "allowed_in": "infrared", "gruneisen_parameter": 0.36, "slope_cm-1_per_GPa": 0.8, "kinetic_energy_and_motion": "O 61%, Cr 34%"}, {"frequency_cm-1": 428, "symmetry": "Ag", "allowed_in": "Raman", "gruneisen_parameter": 0.85, "slope_cm-1_per_GPa": 2.0, "kinetic_energy_and_motion": "O 100%"}, {"frequency_cm-1": 439, "symmetry": "B3u", "allowed_in": "infrared", "gruneisen_parameter": 0.9, "slope_cm-1_per_GPa": 2.1, "kinetic_energy_and_motion": "O 51%, Cr 46%"}, {"frequency_cm-1": 489, "symmetry": "B2g", "allowed_in": "Raman", "gruneisen_parameter": 0.72, "slope_cm-1_per_GPa": 1.9, "kinetic_energy_and_motion": "O 100%"}, {"frequency_cm-1": 522, "symmetry": "B3u", "allowed_in": "infrared", "gruneisen_parameter": 0.58, "slope_cm-1_per_GPa": 1.6, "kinetic_energy_and_motion": "O 70%, Cr 30%"}, {"frequency_cm-1": 540, "symmetry": "Au", "allowed_in": "neither Raman nor infrared", "gruneisen_parameter": 2.9, "slope_cm-1_per_GPa": 8.5, "kinetic_energy_and_motion": "O 85%, Cr 15%; stretches Cr–O"}, {"frequency_cm-1": 543, "symmetry": "B2u", "allowed_in": "infrared", "gruneisen_parameter": 2.88, "slope_cm-1_per_GPa": 8.5, "kinetic_energy_and_motion": "O 86%; stretches Cr–O"}, {"frequency_cm-1": 548, "symmetry": "B3u", "allowed_in": "infrared", "gruneisen_parameter": 2.76, "slope_cm-1_per_GPa": 8.2, "kinetic_energy_and_motion": "O 89%; stretches Cr–O"}, {"frequency_cm-1": 551, "symmetry": "B2u", "allowed_in": "infrared", "gruneisen_parameter": 2.66, "slope_cm-1_per_GPa": 8.0, "kinetic_energy_and_motion": "O 90%; stretches Cr–O"}, {"frequency_cm-1": 556, "symmetry": "Au", "allowed_in": "neither Raman nor infrared", "gruneisen_parameter": 2.78, "slope_cm-1_per_GPa": 8.4, "kinetic_energy_and_motion": "O 89%; stretches Cr–O"}, {"frequency_cm-1": 565, "symmetry": "B1u", "allowed_in": "infrared", "gruneisen_parameter": 2.56, "slope_cm-1_per_GPa": 7.8, "kinetic_energy_and_motion": "O 92%; stretches Cr–O"}, {"frequency_cm-1": 580, "symmetry": "B3g", "allowed_in": "Raman", "gruneisen_parameter": 2.4, "slope_cm-1_per_GPa": 7.6, "kinetic_energy_and_motion": "O 100%; stretches Cr–O"}, {"frequency_cm-1": 582, "symmetry": "B1g", "allowed_in": "Raman", "gruneisen_parameter": 2.44, "slope_cm-1_per_GPa": 7.7, "kinetic_energy_and_motion": "O 100%; stretches Cr–O"}, {"frequency_cm-1": 584, "symmetry": "Ag", "allowed_in": "Raman", "gruneisen_parameter": 2.41, "slope_cm-1_per_GPa": 7.6, "kinetic_energy_and_motion": "O 100%; stretches Cr–O"}, {"frequency_cm-1": 675, "symmetry": "B1g", "allowed_in": "Raman", "gruneisen_parameter": 1.76, "slope_cm-1_per_GPa": 6.4, "kinetic_energy_and_motion": "O 99%; stretches Cr–O"}, {"frequency_cm-1": 714, "symmetry": "B2g", "allowed_in": "Raman", "gruneisen_parameter": 1.77, "slope_cm-1_per_GPa": 6.9, "kinetic_energy_and_motion": "O 100%; stretches Cr–O"}, {"frequency_cm-1": 732, "symmetry": "B3g", "allowed_in": "Raman", "gruneisen_parameter": 1.72, "slope_cm-1_per_GPa": 6.8, "kinetic_energy_and_motion": "O 100%; stretches Cr–O"}], "bulk_modulus_GPa": 185, "percent_change_of_axes_for_1_percent_of_volume": {"a": 0.41, "b": 0.35, "c": 0.25}}, "measured": ["Measured: bulk modulus 188 GPa (high-pressure neutron powder diffraction at room temperature)."], "ground_state": {"method": "r²SCAN+U", "program": "dft", "energy_above_hull_meV_per_atom": 0, "magnetic_order": "antiferromagnetic"}, "notes_on_the_results": {"notes": ["Those differ slightly, which adds to the error of any difference between the runs, and can by itself fail a check.", "A separate calculation of its harmonic spectrum, by frozen waves, found no imaginary mode at its own wavevectors."]}, "run_times": {"this_property": ["r²SCAN+U relaxation in a fixed cell, 6 runs (20 atoms, 150 k-points, spin-polarised): from 21 s (1 step) to 50 s (4 steps) on 16 vCPUs (AMD EPYC), summing to 3.7 min.", "r²SCAN+U finite-difference Γ-point phonons with their ground state, 2 runs (20 atoms, 72 k-points, spin-polarised): 5.1 to 9.8 min each on 16 vCPUs.", "r²SCAN+U finite-difference Γ-point phonons with their ground state (20 atoms, 72 k-points, spin-polarised): 13 min on 16 vCPUs (AMD EPYC).", "Together these used 8.4 vCPU-hours."]}}